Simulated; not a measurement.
{"formula": "Fe6NiPt5", "space_group": "Immm", "property": "relaxed structure and formation energy", "method": {"name": "r²SCAN", "program": "our DFT code", "known_error": "On magnetic metals in our tests, it missed measured formation enthalpies by 0.08 eV per atom and volumes by 2% on average. Its competing phases and elements may have used any of our builds. Put on one zero, their energies agreed within 0.13 meV per atom in nine of ten, but about one magnetic run in fifty ended in another state."}, "notes": ["A learned potential took the relaxation's first steps, and DFT finished it. No distortion of lower symmetry was looked for, except any that an order of spins or orbitals brings, so the crystal may be unstable against one.", "The values with spin–orbit coupling rest on a further run, with no atom moved and the spins started along c. All the others leave it out. In our tests on six compounds, our DFT code and VASP differed by 0.01 eV per atom on average in the coupling's effect on the formation energy.", "The hull is built from a list of measured and predicted phases of these elements, in the same method. Most of those were relaxed by a learned potential and then loosely by DFT, which in a few left the potential's cell as it was.", "In our tests the cohesive energies of 22 transition metals missed by 0.4 eV per atom on average, and a compound carries its elements' errors in proportion.", "The states at the Fermi level are averaged over about 0.1 eV.", "A label such as Fe1 counts that element's sites, in the structure's order.", "The formation energy is relative to ferromagnetic bcc Fe, ferromagnetic fcc Ni and fcc Pt.", "Our list of phases has no other structure of this formula, so none was compared.", "r²SCAN puts the magnetic metals Cr, Fe and Co too low in energy beside many of their compounds, so one that has been made can seem unstable, most of all where that element is among its competing phases. In our tests, the formation energies of CoSb, Co₂P, Zr₂Co, HfCo₂, FeGe, FeSi and Cr₃Si lay about 0.1 to 0.2 eV per atom above measured ones, but those of Pt's alloys with Cr or Fe (CrPt₃, FePt, FePt₃ and Fe₃Pt) lay about as far below.", "r²SCAN can give a metal moments that are too large, or that the real one lacks, and can choose the wrong order."], "values": {"formation_energy_eV_per_atom": -0.301, "energy_above_hull_meV_per_atom": 8, "cohesive_energy_eV_per_atom": 5.39, "band_gap_eV": 0.0, "states_at_fermi_level_per_eV_per_atom": 0.62, "unenhanced_sommerfeld_coefficient_mJ_per_K2_per_mol_of_atoms": 1.45, "density_g_per_cm3": 14.03, "volume_Å3_per_atom": 13.5, "magnetic_order": "ferromagnetic", "kind_of_order_is_decided_in_this_method": true, "net_moment_μB_per_formula_unit": 21.37, "formation_energy_with_spin_orbit_eV_per_atom": -0.29, "band_gap_with_spin_orbit_eV": 0.0, "states_at_fermi_level_with_spin_orbit_per_eV_per_atom": 0.63, "dimensions_of_bonding": 3, "is_polar": false, "nearest_neighbours_Å": {"Fe–Pt": 2.59, "Fe–Ni": 2.63}, "neighbours": {"Fe1": "6 Pt (2 at 2.59, 2 at 2.68 and 2 at 2.70 Å), 2 Ni at 2.64 Å and 4 Fe at 2.67 Å [cuboctahedron]", "Fe2": "1 Ni at 2.63 Å, 7 Pt at 2.65 to 2.76 Å and 4 Fe (2 at 2.67 and 2 at 2.74 Å) [cuboctahedron]", "Ni": "8 Fe (4 at 2.63 and 4 at 2.64 Å) and 4 Pt at 2.64 Å [cuboctahedron]", "Pt1": "8 Fe (4 at 2.65 and 4 at 2.68 Å) and 4 Pt at 2.71 Å [cuboctahedron]", "Pt2": "8 Fe (2 at 2.59, 4 at 2.65 and 2 at 2.76 Å), 2 Ni at 2.64 Å and 2 Pt at 2.73 Å [cuboctahedron]", "Pt3": "8 Fe (2 at 2.66, 4 at 2.67 and 2 at 2.70 Å) and 4 Pt (2 at 2.71 and 2 at 2.73 Å) [cuboctahedron]"}, "shortest_distances_of_other_pairs_Å": {"Ni–Ni": 3.81}, "lowest_mixture_of_other_formulas": [{"formula": "FePt", "space_group": "P4/mmm", "share_of_atoms": 0.667, "formation_energy_eV_per_atom": -0.341, "structure_is_from": "the Materials Project"}, {"formula": "Fe2NiPt", "space_group": "P4/mmm", "share_of_atoms": 0.333, "formation_energy_eV_per_atom": -0.246, "structure_is_from": "Alexandria"}], "energy_above_that_mixture_meV_per_atom": 8}, "structure": {"cell": {"a": 3.809, "b": 7.429, "c": 11.453}, "sites": [["Fe", "4g", 0, 0.2462, 0], ["Fe", "8l", 0, 0.2527, 0.3363], ["Ni", "2b", 0, 0.5, 0.5], ["Pt", "2c", 0.5, 0.5, 0], ["Pt", "4i", 0, 0, 0.1601], ["Pt", "4j", 0.5, 0, 0.3313]], "relaxed_in": "r²SCAN", "before_relaxation": {"source": "a calculated one from the Alexandria database", "space_group": "Immm", "cell": {"a": 3.813, "b": 7.527, "c": 11.416}, "sites": [["Fe", "4g", 0, 0.2465, 0], ["Fe", "8l", 0, 0.2527, 0.3362], ["Ni", "2b", 0, 0.5, 0.5], ["Pt", "2c", 0.5, 0.5, 0], ["Pt", "4i", 0, 0, 0.1597], ["Pt", "4j", 0.5, 0, 0.3312]]}}, "notes_on_the_results": {"notes": ["The relaxed crystal is itself among the listed phases, one from Alexandria."]}, "run_times": {"relaxation_and_ground_state": ["The learned potential PET-OMat, first guess at the structure, which DFT may not use (12 atoms): 9 s on 4 vCPUs (AMD EPYC).", "Our DFT code, r²SCAN single point, 2 runs (12 atoms): 14 s (72 k-points, spin-polarised) and 17 s (300 k-points, light settings) on 4 vCPUs (AMD EPYC).", "Our DFT code, r²SCAN single point, 23 runs (spin-polarised): from 11 s (12 atoms, 300 k-points, light settings) to 66 s (48 atoms, 80 k-points, light settings) on 16 vCPUs (AMD EPYC), summing to 10 min.", "Our DFT code, r²SCAN relaxation, 4 runs (spin-polarised): from 26 s (12 atoms, 288 k-points, 5 steps) to 52 s (24 atoms, 120 k-points, 8 steps) on 16 vCPUs (AMD EPYC), summing to 2.6 min.", "Our DFT code, r²SCAN single point (24 atoms, 150 k-points, spin-polarised, light settings): 1.9 min on 16 vCPUs (AMD EPYC).", "Our DFT code, r²SCAN single point with band energies (12 atoms, 540 k-points, bands at 233 k-points, spin-polarised): 34 s on 16 vCPUs (AMD EPYC).", "Our DFT code, r²SCAN single point with density of states (12 atoms, 135 k-points, 1,080-point k-mesh for the density of states, spin-polarised): 24 s on 16 vCPUs (AMD EPYC).", "Our DFT code, r²SCAN+SOC single point with density of states (12 atoms, 135 k-points, 1,080-point k-mesh for the density of states): 52 s on 16 vCPUs (AMD EPYC).", "Together these used 4.5 vCPU-hours."]}}